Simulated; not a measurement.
{"formula": "ZrCo3B", "space_group": "Pm-3m", "property": "altermagnetism and spin splitting", "method": {"name": "r²SCAN", "program": "dft", "known_error": "Its classing of a given order agreed with a second analysis for all 137 antiferromagnets in our tests, so it is as sure as the calculated order and structure."}, "notes": ["In the calculated order, spins are opposed in half of the Co–Co pairs at 2.73 Å and in all at 3.86 Å. The real crystal's pattern can be another.", "The remaining notes are on the crystal's structure and ground state.", "r²SCAN puts the magnetic metals Cr, Fe and Co too low in energy beside many of their compounds, so one that has been made can seem unstable, most of all where that element is among its competing phases.", "r²SCAN can give a metal moments that are too large, or that the real one lacks, and can choose the wrong order."], "caution": "The crystal's structure or ground state is in some doubt; see the notes after the results.", "structure": {"cell": {"a": 3.863}, "sites": [["Zr", "1a", 0, 0, 0], ["Co", "3c", 0, 0.5, 0.5], ["B", "1b", 0.5, 0.5, 0.5]], "relaxed_in": "r²SCAN", "starting_structure": "a calculated one from the Alexandria database"}, "values": {"is_altermagnet": false, "largest_spin_moment_within_a_sphere_μB": 0.78}, "ground_state": {"method": "r²SCAN", "program": "dft", "energy_above_hull_meV_per_atom": 140, "magnetic_order": "antiferromagnetic"}, "notes_on_the_results": {"notes": ["It isn't an altermagnet, since a translation takes one spin's atoms to the other's, which makes the two spins' bands the same at every k-point. None of the orders that were searched is one.", "The remaining notes are on the crystal's structure and ground state.", "In its magnetic order, a distortion strains the crystal by up to 2.4%, which is averaged out in the structure that is given."]}}